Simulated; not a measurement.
{"formula": "Pb2Sb2Te5", "space_group": "P-3m1", "property": "relaxed structure and formation energy", "method": {"name": "r²SCAN+rVV10", "program": "dft", "known_error": "On layered crystals in our tests, it missed measured formation enthalpies by 0.08 eV per atom and volumes by 1.9% on average. Its competing phases and elements may have used any of our builds. Put on one zero, their energies agreed within 0.13 meV per atom in nine of ten, but about one magnetic run in fifty ended in another state."}, "notes": ["A learned potential took the relaxation's first steps, and DFT finished it. No distortion of lower symmetry was looked for, except any that an order of spins or orbitals brings, so the crystal may be unstable against one.", "The hull is built from a list of measured and predicted phases of these elements, in the same method. Most of those were relaxed by a learned potential and then loosely by DFT, which in a few left the potential's cell as it was.", "Without spin–orbit coupling, which lowers free atoms of Tl, Pb, Bi and Po, the cohesive energy is too high.", "A label such as Te1 counts that element's sites, in the structure's order.", "The formation energy is relative to fcc Pb, rhombohedral Sb and trigonal Te.", "Our list of phases has no other structure of this formula, so none was compared.", "Without spin–orbit coupling, the gap in r²SCAN+rVV10 of a compound of Pb, Bi or Po can be far wider than the real one, as it is in PbTe and Bi₂Te₃.", "With spin–orbit coupling a gap in r²SCAN+rVV10 is usually too narrow, so it needn't be nearer the real one than the gap without."], "caution": "Some of these results are doubtful; see the notes after them.", "values": {"formation_energy_eV_per_atom": -0.279, "energy_above_hull_meV_per_atom": 10, "cohesive_energy_eV_per_atom": 2.98, "band_gap_eV": 0.54, "gap_is_direct": true, "least_direct_gap_eV": 0.54, "density_g_per_cm3": 7.17, "volume_Å3_per_atom": 33.37, "magnetic_order": "none", "formation_energy_with_spin_orbit_eV_per_atom": -0.236, "band_gap_with_spin_orbit_eV": 0.0, "states_at_fermi_level_with_spin_orbit_per_eV_per_atom": null, "dimensions_of_bonding": 2, "is_polar": false, "nearest_neighbours_Å": {"Sb–Te": 3.01, "Pb–Te": 3.21}, "neighbours": {"Pb": "6 Te (3 at 3.21 and 3 at 3.22 Å) [PbTe₆ octahedron, angles 86 to 93°]", "Sb": "6 Te (3 at 3.01 and 3 at 3.20 Å) [SbTe₆ octahedron, angles 87 to 94°]", "Te1": "6 Pb at 3.22 Å", "Te2": "3 Sb at 3.01 Å", "Te3": "3 Sb at 3.20 Å and 3 Pb at 3.21 Å"}, "lowest_mixture_of_other_formulas": [{"formula": "PbSb6Te10", "space_group": "R-3m", "share_of_atoms": 0.63, "formation_energy_eV_per_atom": -0.171, "structure_is_by_analogy": true}, {"formula": "PbTe", "space_group": "Fm-3m", "share_of_atoms": 0.37, "formation_energy_eV_per_atom": -0.489, "structure_is_from": "the Materials Project"}], "energy_above_that_mixture_meV_per_atom": 10}, "structure": {"cell": {"a": 4.412, "c": 17.816}, "sites": [["Pb", "2d", "1/3", "2/3", 0.1106], ["Sb", "2c", 0, 0, 0.3288], ["Te", "1a", 0, 0, 0], ["Te", "2d", "1/3", "2/3", 0.4193], ["Te", "2d", "1/3", "2/3", 0.7796]], "relaxed_in": "r²SCAN+rVV10", "before_relaxation": {"source": "a calculated one, made by putting other elements into a structure from the Materials Project or the Crystallography Open Database and relaxing it with the learned potential PET-OMat", "space_group": "P-3m1", "cell": {"a": 4.489, "c": 18.079}, "sites": [["Pb", "2d", "1/3", "2/3", 0.1097], ["Sb", "2c", 0, 0, 0.3234], ["Te", "1a", 0, 0, 0], ["Te", "2d", "1/3", "2/3", 0.4114], ["Te", "2d", "1/3", "2/3", 0.783]]}}, "notes_on_the_results": {"notes": ["The values with spin–orbit coupling rest on a further run, with no atom moved. All the others leave it out. In our tests on four compounds of Pb, formation energies lay 0.12 eV per atom below measured enthalpies on average without the coupling, and 0.03 below with it. Its states at the Fermi level have no value with spin–orbit coupling, since the mesh of k-points doesn't resolve so few.", "With a gap as narrow as this crystal's, r²SCAN+rVV10 can put the wrong valley lowest, as it does in Ge.", "Through its 6 Te, Pb shares edges with 9 Pb and 3 Sb, and corners with 3 Pb (Pb–Te–Pb 180°) and 3 Sb. Through its 6 Te, Sb shares edges with 3 Pb and 6 Sb, and corners with 3 Pb.", "The strongest bonds, judged by their lengths, form layers, and the shortest contact between those is Te–Te at 3.84 Å.", "The relaxed crystal is itself among the listed phases, one from Alexandria.", "No moments survive from a start with parallel spins.", "The band gap is direct, at Γ.", "With spin–orbit coupling any gap is at most 0.02 eV."]}, "run_times": {"relaxation_and_ground_state": ["r²SCAN+rVV10 single point, 2 runs (9 atoms): 6 s (72 k-points) and 15 s (36 k-points, spin-polarised) on 4 vCPUs.", "r²SCAN+rVV10 relaxation, 2 runs (9 atoms): 12 s (225 k-points, 4 steps) and 17 s (98 k-points, 7 steps) on 4 vCPUs (AMD EPYC 9R45).", "r²SCAN+rVV10 single point with band energies, 2 runs (9 atoms, 98 k-points): 11 s (bands at 25 k-points) and 18 s (bands at 71 k-points) on 4 vCPUs (Intel Xeon 6975P-C).", "r²SCAN+rVV10+SOC single point with band energies (9 atoms, 72 k-points, bands at 8 k-points): 3 s on one H100 GPU.", "r²SCAN+rVV10+SOC single point with density of states (9 atoms, 98 k-points, 784-point k-mesh for the density of states): 1.8 min on 16 vCPUs (AMD EPYC).", "Together these used 34 vCPU-minutes and 3 s of an H100."]}}